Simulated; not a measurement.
{"formula": "Ca2BiO4", "space_group": "Pbam", "property": "phonon spectrum", "method": {"name": "harmonic phonons by finite displacements in r²SCAN", "program": "Our DFT code for the forces and phonopy 4.13 for the interpolation, with our own scripts for the force constants and sums", "known_error": "In our tests of r²SCAN, 11 of 136 crystals with a measured structure had an imaginary mode, and in 7 crystals whose lowest mode was at 20i to 73i cm⁻¹, VASP's lay within 9 cm⁻¹ of it."}, "notes": ["The force constants are from frozen waves at 9 distinct wavevectors, on a superlattice that is at least 13 Å across.", "The electrons are smeared by 0.15 eV, which weakens any anomaly that comes from the Fermi surface.", "The zone's boundary is listed only where a wave doubles the cell.", "In a metal an imaginary mode can depend on the functional: in our test on a compound without moments, one of about 70i cm⁻¹ in r²SCAN was a real 75 in PBEsol.", "The k-points can move a metal's low modes far: in our tests a denser mesh raised one by half in one metal, and made a large imaginary one real in another.", "The dispersion's lines are in the reciprocal axes of the conventional cell, and run from Γ up to the wave that doubles the primitive cell. A point with * is interpolated, which is least sure for the lowest branches, and can make a real mode imaginary.", "A negative frequency is an imaginary one.", "Wavevectors q are in the reciprocal axes of the conventional cell.", "The vibrations are calculated without spin–orbit coupling, which can shift them with such heavy atoms."], "caution": "Some of these results are doubtful; see the notes after them.", "values": {"has_imaginary_modes": true, "most_imaginary_frequency_cm-1": -443, "most_imaginary_at": "q = (0, 0, 1/2)", "highest_frequency_cm-1": 508, "optical_frequencies_at_gamma_cm-1": [72, 72, 105, 122, 126, 127, 142, 143, 162, 164, 187, 191, 202, 214, 231, 236, 239, 246, 249, 273, 294, 299, 303, 315, 321, 323, 325, 325, 348, 351, 366, 369, 407, 413, 420, 437, 480, 487, 496], "frequencies_at_zone_boundary_cm-1": {"q = (0, 0, 1/2)": [-443, -301, 75, 81, 83, 105, 129, 132, 163, 166, 170, 189, 192, 227, 227, 228, 233, 244, 248, 254, 256, 263, 270, 273, 273, 277, 289, 293, 334, 342, 343, 352, 363, 366, 383, 386, 392, 396, 404, 448, 452, 466], "q = (1/2, 0, 1/2)": [-437, -437, 81, 81, 116, 116, 126, 126, 142, 142, 178, 178, 209, 209, 229, 229, 235, 235, 249, 249, 263, 263, 270, 270, 301, 301, 315, 315, 325, 325, 336, 336, 375, 375, 376, 376, 414, 414, 428, 428, 439, 439], "q = (1/2, 1/2, 1/2)": [-435, -435, 77, 77, 117, 117, 118, 118, 156, 156, 172, 172, 213, 213, 229, 229, 231, 231, 261, 261, 261, 261, 266, 266, 295, 295, 312, 312, 324, 324, 332, 332, 385, 385, 387, 387, 406, 406, 422, 422, 441, 441], "q = (0, 1/2, 1/2)": [-385, -385, 84, 84, 118, 118, 122, 122, 146, 146, 187, 187, 204, 204, 238, 238, 238, 238, 249, 249, 256, 256, 275, 275, 279, 279, 293, 293, 334, 334, 347, 347, 368, 368, 380, 380, 387, 387, 437, 437, 459, 459], "q = (0, 1/2, 0)": [49, 49, 52, 52, 75, 75, 124, 124, 140, 140, 163, 163, 167, 167, 196, 196, 236, 236, 238, 238, 248, 248, 299, 299, 301, 301, 306, 306, 324, 324, 331, 331, 368, 368, 368, 368, 427, 427, 460, 460, 492, 492], "q = (1/2, 1/2, 0)": [56, 56, 60, 60, 80, 80, 96, 96, 144, 144, 145, 145, 150, 150, 186, 186, 212, 212, 242, 242, 251, 251, 271, 271, 286, 286, 314, 314, 317, 317, 346, 346, 360, 360, 374, 374, 382, 382, 491, 491, 495, 495], "q = (1/2, 0, 0)": [60, 60, 66, 66, 90, 90, 96, 96, 142, 142, 145, 145, 146, 146, 190, 190, 213, 213, 236, 236, 254, 254, 279, 279, 291, 291, 313, 313, 318, 318, 342, 342, 356, 356, 374, 374, 388, 388, 479, 479, 506, 506]}, "dispersion_cm-1": {"(ζ, 0, 0)": {"ζ = 0": [0, 0, 0, 72, 72, 105, 122, 126, 127, 142, 143, 162, 164, 187, 191, 202, 214, 231, 236, 239, 246, 249, 273, 294, 299, 303, 315, 321, 323, 325, 325, 348, 351, 366, 369, 407, 413, 420, 437, 480, 487, 496], "ζ = 1/4*": [33, 43, 45, 70, 73, 94, 108, 117, 126, 134, 158, 159, 160, 178, 191, 195, 212, 221, 228, 240, 249, 256, 272, 293, 304, 305, 308, 315, 318, 319, 323, 340, 358, 370, 373, 377, 397, 404, 463, 481, 492, 506], "ζ = 1/2": [60, 60, 66, 66, 90, 90, 96, 96, 142, 142, 145, 145, 146, 146, 190, 190, 213, 213, 236, 236, 254, 254, 279, 279, 291, 291, 313, 313, 318, 318, 342, 342, 356, 356, 374, 374, 388, 388, 479, 479, 506, 506]}, "(0, ζ, 0)": {"ζ = 0": [0, 0, 0, 72, 72, 105, 122, 126, 127, 142, 143, 162, 164, 187, 191, 202, 214, 231, 236, 239, 246, 249, 273, 294, 299, 303, 315, 321, 323, 325, 325, 348, 351, 366, 369, 407, 413, 420, 437, 480, 487, 496], "ζ = 1/4*": [26, 28, 40, 66, 67, 99, 122, 122, 126, 148, 163, 164, 172, 173, 188, 196, 229, 231, 237, 239, 245, 250, 281, 296, 300, 303, 315, 320, 320, 322, 325, 343, 355, 366, 369, 387, 419, 434, 439, 474, 488, 495], "ζ = 1/2": [49, 49, 52, 52, 75, 75, 124, 124, 140, 140, 163, 163, 167, 167, 196, 196, 236, 236, 238, 238, 248, 248, 299, 299, 301, 301, 306, 306, 324, 324, 331, 331, 368, 368, 368, 368, 427, 427, 460, 460, 492, 492]}, "(0, 0, ζ)": {"ζ = 0": [0, 0, 0, 72, 72, 105, 122, 126, 127, 142, 143, 162, 164, 187, 191, 202, 214, 231, 236, 239, 246, 249, 273, 294, 299, 303, 315, 321, 323, 325, 325, 348, 351, 366, 369, 407, 413, 420, 437, 480, 487, 496], "ζ = 1/4*": [-212, -205, 61, 67, 87, 92, 103, 113, 125, 164, 178, 183, 198, 206, 209, 214, 222, 222, 223, 235, 248, 251, 270, 280, 287, 291, 306, 313, 318, 331, 339, 348, 358, 360, 371, 394, 405, 414, 415, 443, 486, 493], "ζ = 1/2": [-443, -301, 75, 81, 83, 105, 129, 132, 163, 166, 170, 189, 192, 227, 227, 228, 233, 244, 248, 254, 256, 263, 270, 273, 273, 277, 289, 293, 334, 342, 343, 352, 363, 366, 383, 386, 392, 396, 404, 448, 452, 466]}}, "density_of_states": {"bin_width_cm-1": 40, "percent_of_modes": [0, 6, 8, 7, 9, 12, 11, 12, 11, 9, 4, 4, 3], "percent_imaginary": 3.9}, "mean_frequency_cm-1": null, "zero_point_energy_meV_per_atom": null, "vibrational_entropy_J_per_K_mol_atoms": null, "isochoric_heat_capacity_J_per_K_mol_atoms": null}, "structure": {"cell": {"a": 5.842, "b": 9.94, "c": 3.448}, "sites": [["Ca", "4g", 0.0688, 0.3187, 0], ["Bi", "2b", 0, 0, 0.5], ["O", "4g", 0.2413, 0.0442, 0], ["O", "4h", 0.1461, 0.7949, 0.5]], "relaxed_in": "r²SCAN", "starting_structure": "a calculated one from the Alexandria database"}, "ground_state": {"method": "r²SCAN", "program": "our DFT code", "energy_above_hull_meV_per_atom": 42, "magnetic_order": "none"}, "notes_on_the_results": {"notes": ["The imaginary modes weren't calculated again with more k-points, although too few can make one where the bands are steep.", "There are imaginary modes at 5 of the 9 wavevectors that were calculated. The lowest calculated mode is 443i cm⁻¹ at q = (0, 0, 1/2). It has 99% of its kinetic energy on O. O moves furthest. So the crystal, as calculated, would distort at 0 K.", "The sums over the modes don't count as values, since they need every mode to be real. With every imaginary mode, which is 3.9% of all, taken as a real one of the same size, the sums over the zone give a mean frequency of 265 cm⁻¹, a zero-point energy of 49.2 meV per atom, and at 298 K an entropy of 23.8 and a heat capacity of 21.4 J/(K·mol of atoms).", "It's calculated as a metal, without LO–TO splitting, so if the real crystal has a gap, the top of each band of modes may be too low.", "The remaining notes are on the crystal's structure and ground state.", "By the formula's charges, its Bi has a partly filled s shell, so in the real crystal those ions may split into two valences and open a gap. In our tests BaBiO₃, SrBiO₃ and BiO₂ were metals with one Bi site, but had gaps in lower forms with two."]}, "run_times": {"this_property": ["Our DFT code, r²SCAN single point, 84 runs: from 16 s (14 atoms, 512 k-points) to 9.8 min (56 atoms, 128 k-points) on 16 vCPUs, summing to 2.8 h.", "phonopy, phonon spectrum and thermal properties from given force constants (14 atoms): 2 s on 4 vCPUs (AMD EPYC).", "phonopy, phonon density of states from given force constants (14 atoms): 2 s on 4 vCPUs (AMD EPYC).", "phonopy, phonon dispersion from given force constants (14 atoms): 1 s on 4 vCPUs (AMD EPYC).", "Together these used 45 vCPU-hours."]}}